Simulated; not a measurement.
{"formula": "C6H4I2N2O2", "space_group": "P2_1/c", "property": "relaxed structure and formation energy", "method": {"name": "r²SCAN+rVV10", "program": "dft", "known_error": "On molecular and organic crystals with hydrogen in our tests, none with a Hubbard U, it put 14 formation energies 0.1 eV per atom below their measured enthalpies, and made volumes 5% too small, on average. Its competing phases and elements may have used any of our builds. Put on one zero, their energies agreed within 0.13 meV per atom in nine of ten, but about one magnetic run in fifty ended in another state."}, "notes": ["The values with spin–orbit coupling rest on a further run, with no atom moved. All the others leave it out.", "The hull is built from a list of measured and predicted phases of these elements, in the same method. Most of those were relaxed by a learned potential and then loosely by DFT, which in a few left the potential's cell as it was.", "The formation energy leaves out zero-point energy, which matters with so much hydrogen, and in our tests those of compounds rich in N–H bonds lay 0.06 to 0.19 eV per atom below their measured enthalpies.", "The cohesive energy is relative to free atoms, and not to free molecules.", "An organic compound can lie far above the hull and still keep, since its bonds change only over high barriers.", "The groups are judged by their atoms' distances, and leave out bonds to metals.", "A label such as C1 counts that element's sites, in the structure's order.", "The formation energy is relative to graphite, H₂ molecules, O₂ molecules, N₂ molecules and solid I₂.", "Our list of phases has no other structure of this formula, so none was compared."], "caution": "Some of these results are doubtful; see the notes after them.", "structure": {"cell": {"a": 7.48, "b": 12.629, "c": 10.017, "beta": 106.28}, "sites": [["C", "4e", 0.0794, 0.0219, 0.252], ["C", "4e", 0.098, 0.6503, 0.4791], ["C", "4e", 0.0976, 0.1433, 0.0663], ["C", "4e", 0.1135, 0.5341, 0.2885], ["C", "4e", 0.1804, 0.0781, 0.1787], ["C", "4e", 0.1992, 0.5965, 0.4013], ["H", "4e", 0.1209, 0.7333, 0.6581], ["H", "4e", 0.1974, 0.4936, 0.2324], ["H", "4e", 0.3235, 0.6885, 0.6369], ["H", "4e", 0.3497, 0.6035, 0.433], ["O", "4e", 0.4541, 0.5118, 0.6943], ["O", "4e", 0.4731, 0.144, 0.2873], ["N", "4e", 0.1912, 0.711, 0.5901], ["N", "4e", 0.3847, 0.0693, 0.2232], ["I", "4e", 0.1992, 0.5775, 0.9205], ["I", "4e", 0.2562, 0.2273, 0.9595]], "relaxed_in": "r²SCAN+rVV10", "before_relaxation": {"source": "a measured one from the Crystallography Open Database", "space_group": "P2_1/c", "cell": {"a": 7.607, "b": 12.592, "c": 10.255, "beta": 106.67}, "sites": [["C", "4e", 0.0818, 0.0253, 0.2521], ["C", "4e", 0.0924, 0.651, 0.4783], ["C", "4e", 0.0996, 0.1434, 0.0679], ["C", "4e", 0.109, 0.5363, 0.2901], ["C", "4e", 0.1813, 0.0795, 0.18], ["C", "4e", 0.1913, 0.5982, 0.4006], ["H", "4e", 0.1226, 0.7482, 0.6341], ["H", "4e", 0.1817, 0.5009, 0.2421], ["H", "4e", 0.3052, 0.7141, 0.6138], ["H", "4e", 0.321, 0.6059, 0.4261], ["O", "4e", 0.4527, 0.5076, 0.6894], ["O", "4e", 0.4722, 0.1435, 0.2942], ["N", "4e", 0.1845, 0.7118, 0.5887], ["N", "4e", 0.3844, 0.0717, 0.2245], ["I", "4e", 0.202, 0.5722, 0.9186], ["I", "4e", 0.2574, 0.2263, 0.9639]]}}, "values": {"formation_energy_eV_per_atom": 0.026, "energy_above_hull_meV_per_atom": 479, "cohesive_energy_eV_per_atom": 4.59, "band_gap_eV": 1.56, "gap_is_direct": true, "least_direct_gap_eV": 1.56, "density_g_per_cm3": 2.85, "volume_Å3_per_atom": 14.19, "magnetic_order": "none", "formation_energy_with_spin_orbit_eV_per_atom": 0.028, "band_gap_with_spin_orbit_eV": 1.55, "least_direct_gap_with_spin_orbit_eV": 1.55, "covalent_groups_of_non_metals_per_formula_unit": {"C6H4I2N2O2": 1}, "dimensions_of_bonding": 0, "is_polar": false, "nearest_neighbours_Å": {"H–N": 1.01, "C–H": 1.08, "O–N": 1.22, "C–N": 1.37, "C–C": 1.38, "C–I": 2.09}, "neighbours": {"C1 and C3": "2 C at 1.39 to 1.41 Å (118 to 119° apart) and 1 I at 2.09 to 2.10 Å", "C2 and C5": "1 N at 1.37 to 1.47 Å and 2 C at 1.39 to 1.41 Å", "C4 and C6": "1 H at 1.08 Å and 2 C at 1.38 to 1.41 Å (C–C–C 121 to 122°)", "H1": "1 N at 1.01 Å, facing 1 I at 2.74 Å (N–H···I 112°)", "H2 and H4": "1 C at 1.08 Å", "H3": "1 N at 1.01 Å, facing 1 O at 2.44 Å (N–H···O 130°)", "O1 and O2": "1 N at 1.22 Å", "N1": "2 H at 1.01 Å (113° apart) and 1 C at 1.37 Å", "N2": "2 O at 1.22 Å (125° apart) and 1 C at 1.47 Å", "I1 and I2": "1 C at 2.09 to 2.10 Å"}, "lowest_mixture_of_other_formulas": [{"formula": "C", "share_of_atoms": 0.312}, {"formula": "NH4I3", "space_group": "Pnma", "share_of_atoms": 0.25, "formation_energy_eV_per_atom": -0.387, "structure_is_from": "the Materials Project"}, {"formula": "CO2", "space_group": "Pa-3", "share_of_atoms": 0.188, "formation_energy_eV_per_atom": -1.384, "structure_is_from": "the Materials Project"}, {"formula": "NH4I", "space_group": "P4/nmm", "share_of_atoms": 0.188, "formation_energy_eV_per_atom": -0.499, "structure_is_from": "the Materials Project"}, {"formula": "N2", "space_group": "P4_2/mnm", "share_of_atoms": 0.062, "formation_energy_eV_per_atom": -0.047, "structure_is_from": "the Materials Project"}], "energy_above_that_mixture_meV_per_atom": 479}, "measured": ["Measured at 120 K: a = 7.607 Å, b = 12.592 Å, c = 10.255 Å and β = 106.67° (Garden et al., Acta Crystallographica B, 2002; COD 2103328). The relaxed volume is 3.5% smaller. In the measured cell, the relaxed fractional coordinates put every atom but H within 0.08 Å of its measured place, and every H within 0.41 Å. A measured place of H is often rough, above all where it was found with X-rays, which hardly see H and put it too near the atom that it is bonded to.", "Measured: volume 14.70 Å³/atom (120 K, diffraction)."], "notes_on_the_results": {"notes": ["DFT reaches this structure both by itself and after a learned potential has taken the relaxation's first steps. No distortion of lower symmetry was looked for, except any that an order of spins or orbitals brings, so the crystal may be unstable against one.", "The strongest bonds, judged by their lengths, form separate C₆H₄O₂N₂I₂ groups, and the shortest contact between those is H–O at 2.44 Å. Between atoms other than H it is O–N at 3.07 Å.", "No moments survive from a start with parallel spins.", "The band gap is direct, at the zone-boundary point k = (0.5, 0, 0). The valence bands are as high at the zone-boundary point k = (0.5, 0.5, 0), to within 0.01 eV. The conduction bands are as low at a point near k = (0.35, 0.01, −0.22), to within 0.01 eV. Here k is in the reciprocal axes of the conventional cell.", "In our tests on crystals of molecules, so narrow a gap in r²SCAN+rVV10 was typically 25 to 40% narrower than HSE06's, which may itself be too narrow."]}, "run_times": {"relaxation_and_ground_state": ["The learned potential PET-MAD, first guess at the structure, which DFT may not use (64 atoms): 25 s on 4 vCPUs (Intel Xeon).", "r²SCAN+rVV10 single point, 3 runs (64 atoms): from 10 s (8 k-points) to 24 s (12 k-points, spin-polarised) on 16 vCPUs (Intel Xeon), summing to 55 s.", "r²SCAN+rVV10 relaxation, 4 runs (64 atoms): from 24 s (6 k-points, 10 steps) to 1.8 min (12 k-points, 13 steps) on 16 vCPUs (Intel Xeon), summing to 3.3 min.", "r²SCAN+rVV10 single point with band energies, 2 runs (64 atoms, 12 k-points): 41 s (bands at 55 k-points) and 61 s (bands at 60 k-points) on 16 vCPUs (Intel Xeon).", "r²SCAN+rVV10+SOC single point with band energies (64 atoms, 8 k-points, bands at 14 k-points): 92 s on 16 vCPUs (Intel Xeon).", "Together these used 2.0 vCPU-hours."]}}